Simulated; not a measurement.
{"formula": "BaNpF6", "space_group": "Fm-3m", "property": "magnetic ground state among collinear orders", "method": {"name": "r²SCAN", "program": "dft", "known_error": "On compounds of Ce, Yb and the actinides in our tests, it told rightly whether a magnet has a net moment or is an antiferromagnet in 29 of 41, and gave moments to 30 of 43 that have no magnetic order."}, "notes": ["The moments are spins alone, and a site's is that within a sphere whose radius is about 0.4 of its atom's shortest bond.", "The values with spin–orbit coupling rest on a further run, with no atom moved and the spins started along c. All the others leave it out. A small change in an actinide's spin doesn't show that the coupling matters little.", "A partly filled 5f shell has several states in r²SCAN, and a calculation can end in one that is up to 0.1 eV per atom above the lowest, with another gap and another ranking of the magnetic orders.", "The moments on neptunium are the spins alone, without the orbital moment, which opposes the spin and is usually as large or larger. The real moments on neptunium, and their order, may be quite different, or they may vanish.", "r²SCAN puts the filled 5f levels of neptunium too high and the empty ones too low, so the real gap may be much wider than r²SCAN's, as it was by 1.5 to 2 eV in our tests of three dioxides.", "With spin–orbit coupling a gap in r²SCAN is usually too narrow, so it needn't be nearer the real one than the gap without."], "caution": "Some of these results are doubtful; see the notes after them.", "structure": {"cell": {"a": 9.533}, "sites": [["Ba", "4a", 0, 0, 0], ["Np", "4b", 0.5, 0.5, 0.5], ["F", "24e", 0.2722, 0, 0]], "relaxed_in": "r²SCAN", "starting_structure": "a calculated one from the Open Quantum Materials Database"}, "values": {"magnetic_order": "ferromagnetic", "kind_of_order_is_decided_in_this_method": false, "net_moment_μB_per_formula_unit": 3.0, "magnetisation_T": 0.16, "site_moments_μB": {"Np": 2.58}, "with_spin_orbit": {"sizes_of_spin_moments_μB": {"Np": 2.45}, "net_spin_moment_μB_per_formula_unit": 2.88}, "without_it_on_the_same_k_points": {"sizes_of_spin_moments_μB": {"Np": 2.58}, "net_spin_moment_μB_per_formula_unit": 3.0}}, "ground_state": {"method": "r²SCAN", "program": "dft", "energy_above_hull_meV_per_atom": 66}, "notes_on_the_results": {"notes": ["By their coarse meshes of k-points, the list's energies can be several meV off.", "The magnetic order is undecided, since the lowest states are too close to rank with confidence. One of them has opposed spins and no net moment, and the values are for another.", "This is the lowest state found from five collinear starts. The list's distances and energies, per Np, are from rougher runs with fewer k-points, on the structure relaxed from parallel spins. With the full k-points, and relaxed only where that promised a gain, the best other state (spins opposed in half of the pairs at 6.74 Å) lies within 0.1 meV per Np of it. The list leaves out the state without moments, which lies at +2654. In the list, the state at +931 is a metal."]}}